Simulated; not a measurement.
{"material": "amorphous Y₀.₉Al₀.₁O₁.₅ on 4H-SiC", "family": "amorphous insulators on GaN and silicon carbide", "design": {"channel": "4H-SiC", "host": "Y", "guest": "Al", "share": 0.1, "nitrogen": 0}, "what": "one periodic stack of amorphous Y₀.₉Al₀.₁O₁.₅ and 4H-SiC(0001), with two interfaces", "formula": "Al4Y34C120H24O69Si120", "method": "Quenched from the melt with the learned potential PET-MAD, and partly relaxed in r²SCAN with the channel's inner planes held. The barriers use this stack's line-up, HSE06 edges for the channel, and dielectric-dependent PBE0 edges for the vibrating glass. The channel is two mirrored halves, whose backs are capped with hydrogen and face each other across a gap.", "check_against_measurements": {"summary": "Barriers for holes were compared with 18 photoemission values from three groups, mostly of simple oxides on GaN. A change of insulator within one group's values was 0.63 eV off, against 1.03 eV for predicting no change, but among the metal oxides alone it was hardly better than predicting no change. Barriers for electrons failed the same check (1.6 eV off, no better than no change), and oxynitrides, the interface's own dipole and the other properties are unchecked.", "properties": {"barrier for holes": {"bar": "missed, with an error in a change of 0.63 eV, where 0.5 was allowed and predicting no change gives 1.03", "least_change_taken_as_resolved": "0.65 eV"}}, "failed": {"barrier for electrons": "an error in a change of 1.63 eV, against a bar of 0.50 and 1.60 for predicting no change"}}, "known_limit": "Against 12 measured cases on GaN and SiC, ten of this method's conduction edges were within about 0.8 eV, as often high as low. MgO's was about 3 eV too low, and that of an oxide of Al and Ti 1.5 eV too high. So a change in the barrier for electrons between insulators was no better than predicting none.", "caveats": ["By our own rule, a cell is partly crystallised if its cations' strongest Bragg peak is over half a perfect crystal's. Glassy ones have 0.15 to 0.4 of it, and some lie between.", "The hybrid's gaps of these glasses can miss those of real films by about 2 eV either way. Silica's is 9.9 eV against a measured 8.9 (Afanas'ev and Stesmans, 2000), and MgO's barriers on GaN are 2.3 eV for holes and 0.1 for electrons, against a measured 1.2 and 2.8 (Supardan and colleagues, 2019)."], "quench_ps": 13.8, "partly_crystallised": false, "strongest_bragg_peak_of_the_cations": 0.273, "barriers_ev": {"electrons": 0.16, "holes": 2.547}, "r2scan_gap_at_one_k_point_ev": 2.591, "largest_force_left_ev_angstrom": 0.053, "structure_from_learned_potential": {"lattice_angstrom": [[9.228, 5.328, 0.0], [-9.228, 5.328, 0.0], [0.0, 0.0, 45.225]], "sites_fractional": [["Si", 0.9989, 0.5027, 0.6067], ["Si", 0.1677, 0.8368, 0.6062], ["Si", 0.0073, 0.005, 0.6048], ["Si", 0.1632, 0.3353, 0.6076], ["Si", 0.3337, 0.6713, 0.6075], ["Si", 0.3365, 0.1734, 0.6071], ["Si", 0.4965, 0.5037, 0.607], ["Si", 0.6671, 0.8378, 0.604], ["Si", 0.5037, 0.0071, 0.6067], ["Si", 0.6703, 0.344, 0.6064], ["Si", 0.8384, 0.6759, 0.606], ["Si", 0.8339, 0.1654, 0.6062], ["C", 0.1672, 0.6689, 0.593], ["C", 0.3354, 0.0051, 0.5931], ["C", 0.1712, 0.1736, 0.5923], ["C", 0.3306, 0.5034, 0.5933], ["C", 0.4985, 0.8373, 0.5922], ["C", 0.5009, 0.3387, 0.5926], ["C", 0.6661, 0.6686, 0.5924], ["C", 0.8372, 0.0024, 0.5914], ["C", 0.6696, 0.1729, 0.593], ["C", 0.8364, 0.5069, 0.5922], ["C", 0.0043, 0.8381, 0.5912], ["C", 0.9983, 0.3352, 0.5928], ["Si", 0.1668, 0.6668, 0.5507], ["Si", 0.3337, 0.001, 0.5508], ["Si", 0.1678, 0.1683, 0.5505], ["Si", 0.3326, 0.5006, 0.5509], ["Si", 0.499, 0.8337, 0.5504], ["Si", 0.4999, 0.3341, 0.5507], ["Si", 0.6663, 0.6664, 0.5505], ["Si", 0.8342, 0.0005, 0.55], ["Si", 0.6672, 0.1678, 0.5507], ["Si", 0.8339, 0.501, 0.5505], ["Si", 0.0007, 0.8339, 0.55], ["Si", 0.9996, 0.3336, 0.5507], ["C", 0.1667, 0.5, 0.5365], ["C", 0.3333, 0.8333, 0.5365], ["C", 0.1667, 1.0, 0.5365], ["C", 0.3333, 0.3333, 0.5365], ["C", 0.5, 0.6667, 0.5365], ["C", 0.5, 0.1667, 0.5365], ["C", 0.6667, 0.5, 0.5365], ["C", 0.8333, 0.8333, 0.5365], ["C", 0.6667, 1.0, 0.5365], ["C", 0.8333, 0.3333, 0.5365], ["C", 0.0, 0.6667, 0.5365], ["C", 0.0, 0.1667, 0.5365], ["Si", 0.1667, 0.5, 0.4946], ["Si", 0.3333, 0.8333, 0.4946], ["Si", 0.1667, 1.0, 0.4946], ["Si", 0.3333, 0.3333, 0.4946], ["Si", 0.5, 0.6667, 0.4946], ["Si", 0.5, 0.1667, 0.4946], ["Si", 0.6667, 0.5, 0.4946], ["Si", 0.8333, 0.8333, 0.4946], ["Si", 0.6667, 1.0, 0.4946], ["Si", 0.8333, 0.3333, 0.4946], ["Si", 0.0, 0.6667, 0.4946], ["Si", 0.0, 0.1667, 0.4946], ["C", 0.1667, 0.6667, 0.4807], ["C", 0.3333, 0.0, 0.4807], ["C", 0.1667, 0.1667, 0.4807], ["C", 0.3333, 0.5, 0.4807], ["C", 0.5, 0.8333, 0.4807], ["C", 0.5, 0.3333, 0.4807], ["C", 0.6667, 0.6667, 0.4807], ["C", 0.8333, 0.0, 0.4807], ["C", 0.6667, 0.1667, 0.4807], ["C", 0.8333, 0.5, 0.4807], ["C", 0.0, 0.8333, 0.4807], ["C", 0.0, 0.3333, 0.4807], ["Si", 0.1667, 0.6667, 0.4389], ["Si", 0.3333, 0.0, 0.4389], ["Si", 0.1667, 0.1667, 0.4389], ["Si", 0.3333, 0.5, 0.4389], ["Si", 0.5, 0.8333, 0.4389], ["Si", 0.5, 0.3333, 0.4389], ["Si", 0.6667, 0.6667, 0.4389], ["Si", 0.8333, 0.0, 0.4389], ["Si", 0.6667, 0.1667, 0.4389], ["Si", 0.8333, 0.5, 0.4389], ["Si", 0.0, 0.8333, 0.4389], ["Si", 0.0, 0.3333, 0.4389], ["C", 1.0, 0.5, 0.4251], ["C", 0.1667, 0.8333, 0.4251], ["C", 0.0, 0.0, 0.4251], ["C", 0.1667, 0.3333, 0.4251], ["C", 0.3333, 0.6667, 0.4251], ["C", 0.3333, 0.1667, 0.4251], ["C", 0.5, 0.5, 0.4251], ["C", 0.6667, 0.8333, 0.4251], ["C", 0.5, 1.0, 0.4251], ["C", 0.6667, 0.3333, 0.4251], ["C", 0.8333, 0.6667, 0.4251], ["C", 0.8333, 0.1667, 0.4251], ["Si", 1.0, 0.5, 0.3833], ["Si", 0.1667, 0.8333, 0.3833], ["Si", 0.0, 0.0, 0.3833], ["Si", 0.1667, 0.3333, 0.3833], ["Si", 0.3333, 0.6667, 0.3833], ["Si", 0.3333, 0.1667, 0.3833], ["Si", 0.5, 0.5, 0.3833], ["Si", 0.6667, 0.8333, 0.3833], ["Si", 0.5, 1.0, 0.3833], ["Si", 0.6667, 0.3333, 0.3833], ["Si", 0.8333, 0.6667, 0.3833], ["Si", 0.8333, 0.1667, 0.3833], ["C", 0.1667, 0.6667, 0.3693], ["C", 0.3333, 0.0, 0.3693], ["C", 0.1667, 0.1667, 0.3693], ["C", 0.3333, 0.5, 0.3693], ["C", 0.5, 0.8333, 0.3693], ["C", 0.5, 0.3333, 0.3693], ["C", 0.6667, 0.6667, 0.3693], ["C", 0.8333, 0.0, 0.3693], ["C", 0.6667, 0.1667, 0.3693], ["C", 0.8333, 0.5, 0.3693], ["C", 0.0, 0.8333, 0.3693], ["C", 0.0, 0.3333, 0.3693], ["H", 0.1667, 0.6667, 0.3457], ["H", 0.3333, 0.0, 0.3457], ["H", 0.1667, 0.1667, 0.3457], ["H", 0.3333, 0.5, 0.3457], ["H", 0.5, 0.8333, 0.3457], ["H", 0.5, 0.3333, 0.3457], ["H", 0.6667, 0.6667, 0.3457], ["H", 0.8333, 0.0, 0.3457], ["H", 0.6667, 0.1667, 0.3457], ["H", 0.8333, 0.5, 0.3457], ["H", 0.0, 0.8333, 0.3457], ["H", 0.0, 0.3333, 0.3457], ["Si", 0.9996, 0.4989, 1.0], ["Si", 0.1654, 0.8276, 0.9998], ["Si", 0.0007, 0.9982, 0.9989], ["Si", 0.1701, 0.3303, 0.0023], ["Si", 0.3312, 0.6609, 0.0006], ["Si", 0.3324, 0.1625, 0.0023], ["Si", 0.5001, 0.4986, 0.0016], ["Si", 0.6681, 0.834, 0.9993], ["Si", 0.4972, 0.9949, 0.9988], ["Si", 0.6634, 0.3292, 0.9986], ["Si", 0.8334, 0.6671, 0.9982], ["Si", 0.8335, 0.1635, 0.9989], ["C", 0.1656, 0.663, 0.0144], ["C", 0.3325, 0.9956, 0.0138], ["C", 0.1656, 0.1627, 0.0149], ["C", 0.3343, 0.4976, 0.0152], ["C", 0.4995, 0.8309, 0.0134], ["C", 0.5004, 0.3316, 0.0145], ["C", 0.6675, 0.6663, 0.0132], ["C", 0.8343, 0.9991, 0.0135], ["C", 0.6655, 0.1635, 0.0125], ["C", 0.8309, 0.4982, 0.0126], ["C", 0.9993, 0.8306, 0.0132], ["C", 0.0007, 0.3313, 0.0132], ["Si", 0.1662, 0.6661, 0.0558], ["Si", 0.3332, 0.9989, 0.0557], ["Si", 0.166, 0.1655, 0.0562], ["Si", 0.3336, 0.4998, 0.0564], ["Si", 0.5002, 0.8334, 0.0553], ["Si", 0.5006, 0.3333, 0.056], ["Si", 0.6673, 0.667, 0.0554], ["Si", 0.8335, 0.9999, 0.0553], ["Si", 0.6664, 0.166, 0.055], ["Si", 0.8328, 0.5, 0.055], ["Si", 0.9996, 0.8326, 0.0552], ["Si", 0.9998, 0.3329, 0.0555], ["C", 0.1667, 0.5, 0.0695], ["C", 0.3333, 0.8333, 0.0695], ["C", 0.1667, 1.0, 0.0695], ["C", 0.3333, 0.3333, 0.0695], ["C", 0.5, 0.6667, 0.0695], ["C", 0.5, 0.1667, 0.0695], ["C", 0.6667, 0.5, 0.0695], ["C", 0.8333, 0.8333, 0.0695], ["C", 0.6667, 1.0, 0.0695], ["C", 0.8333, 0.3333, 0.0695], ["C", 0.0, 0.6667, 0.0695], ["C", 0.0, 0.1667, 0.0695], ["Si", 0.1667, 0.5, 0.1113], ["Si", 0.3333, 0.8333, 0.1113], ["Si", 0.1667, 1.0, 0.1113], ["Si", 0.3333, 0.3333, 0.1113], ["Si", 0.5, 0.6667, 0.1113], ["Si", 0.5, 0.1667, 0.1113], ["Si", 0.6667, 0.5, 0.1113], ["Si", 0.8333, 0.8333, 0.1113], ["Si", 0.6667, 1.0, 0.1113], ["Si", 0.8333, 0.3333, 0.1113], ["Si", 0.0, 0.6667, 0.1113], ["Si", 0.0, 0.1667, 0.1113], ["C", 0.1667, 0.6667, 0.1253], ["C", 0.3333, 0.0, 0.1253], ["C", 0.1667, 0.1667, 0.1253], ["C", 0.3333, 0.5, 0.1253], ["C", 0.5, 0.8333, 0.1253], ["C", 0.5, 0.3333, 0.1253], ["C", 0.6667, 0.6667, 0.1253], ["C", 0.8333, 0.0, 0.1253], ["C", 0.6667, 0.1667, 0.1253], ["C", 0.8333, 0.5, 0.1253], ["C", 0.0, 0.8333, 0.1253], ["C", 0.0, 0.3333, 0.1253], ["Si", 0.1667, 0.6667, 0.167], ["Si", 0.3333, 0.0, 0.167], ["Si", 0.1667, 0.1667, 0.167], ["Si", 0.3333, 0.5, 0.167], ["Si", 0.5, 0.8333, 0.167], ["Si", 0.5, 0.3333, 0.167], ["Si", 0.6667, 0.6667, 0.167], ["Si", 0.8333, 0.0, 0.167], ["Si", 0.6667, 0.1667, 0.167], ["Si", 0.8333, 0.5, 0.167], ["Si", 0.0, 0.8333, 0.167], ["Si", 0.0, 0.3333, 0.167], ["C", 1.0, 0.5, 0.1808], ["C", 0.1667, 0.8333, 0.1808], ["C", 0.0, 0.0, 0.1808], ["C", 0.1667, 0.3333, 0.1808], ["C", 0.3333, 0.6667, 0.1808], ["C", 0.3333, 0.1667, 0.1808], ["C", 0.5, 0.5, 0.1808], ["C", 0.6667, 0.8333, 0.1808], ["C", 0.5, 1.0, 0.1808], ["C", 0.6667, 0.3333, 0.1808], ["C", 0.8333, 0.6667, 0.1808], ["C", 0.8333, 0.1667, 0.1808], ["Si", 1.0, 0.5, 0.2227], ["Si", 0.1667, 0.8333, 0.2227], ["Si", 0.0, 0.0, 0.2227], ["Si", 0.1667, 0.3333, 0.2227], ["Si", 0.3333, 0.6667, 0.2227], ["Si", 0.3333, 0.1667, 0.2227], ["Si", 0.5, 0.5, 0.2227], ["Si", 0.6667, 0.8333, 0.2227], ["Si", 0.5, 1.0, 0.2227], ["Si", 0.6667, 0.3333, 0.2227], ["Si", 0.8333, 0.6667, 0.2227], ["Si", 0.8333, 0.1667, 0.2227], ["C", 0.1667, 0.6667, 0.2366], ["C", 0.3333, 0.0, 0.2366], ["C", 0.1667, 0.1667, 0.2366], ["C", 0.3333, 0.5, 0.2366], ["C", 0.5, 0.8333, 0.2366], ["C", 0.5, 0.3333, 0.2366], ["C", 0.6667, 0.6667, 0.2366], ["C", 0.8333, 0.0, 0.2366], ["C", 0.6667, 0.1667, 0.2366], ["C", 0.8333, 0.5, 0.2366], ["C", 0.0, 0.8333, 0.2366], ["C", 0.0, 0.3333, 0.2366], ["H", 0.1667, 0.6667, 0.2603], ["H", 0.3333, 0.0, 0.2603], ["H", 0.1667, 0.1667, 0.2603], ["H", 0.3333, 0.5, 0.2603], ["H", 0.5, 0.8333, 0.2603], ["H", 0.5, 0.3333, 0.2603], ["H", 0.6667, 0.6667, 0.2603], ["H", 0.8333, 0.0, 0.2603], ["H", 0.6667, 0.1667, 0.2603], ["H", 0.8333, 0.5, 0.2603], ["H", 0.0, 0.8333, 0.2603], ["H", 0.0, 0.3333, 0.2603], ["Y", 0.2713, 0.9591, 0.8629], ["Y", 0.6428, 0.4237, 0.7388], ["O", 0.8437, 0.4669, 0.852], ["O", 0.166, 0.8346, 0.6425], ["O", 0.1868, 0.1977, 0.8637], ["Y", 0.304, 0.3833, 0.6793], ["O", 0.6215, 0.1018, 0.9071], ["O", 0.1664, 0.818, 0.9638], ["O", 0.9956, 0.6701, 0.9025], ["Y", 0.5116, 0.8485, 0.6722], ["O", 0.3769, 0.358, 0.8182], ["O", 0.8928, 0.3699, 0.903], ["O", 0.5663, 0.9254, 0.7204], ["Y", 0.3401, 0.7985, 0.9333], ["Y", 0.049, 0.1113, 0.7397], ["O", 0.6651, 0.8497, 0.6397], ["O", 0.5741, 0.6019, 0.8565], ["O", 0.9495, 0.0352, 0.8183], ["O", 0.7918, 0.0059, 0.7625], ["O", 0.6518, 0.7627, 0.6905], ["O", 0.8288, 0.8383, 0.9041], ["O", 0.4836, 0.5032, 0.6433], ["O", 0.6727, 0.3628, 0.6424], ["Y", 0.692, 0.7914, 0.7376], ["O", 0.2717, 0.946, 0.8127], ["O", 0.8409, 0.1646, 0.9626], ["O", 0.9935, 0.4926, 0.9638], ["O", 0.8473, 0.6925, 0.6416], ["Y", 0.8161, 0.6507, 0.866], ["Y", 0.9416, 0.0051, 0.8669], ["Y", 0.5752, 0.5665, 0.8043], ["Y", 0.631, 0.6614, 0.9305], ["O", 0.4855, 0.9872, 0.9622], ["Y", 0.7225, 0.2234, 0.8659], ["O", 0.4916, 0.101, 0.7523], ["Y", 0.0904, 0.5221, 0.7472], ["O", 0.7289, 0.2034, 0.8157], ["O", 0.1509, 0.3308, 0.6438], ["Al", 0.4074, 0.9284, 0.7326], ["O", 0.2758, 0.9578, 0.9117], ["Al", 0.1146, 0.3005, 0.8787], ["O", 0.5246, 0.7819, 0.9116], ["Al", 0.9547, 0.7595, 0.7238], ["O", 0.9749, 0.1635, 0.9025], ["O", 0.0505, 0.3471, 0.8471], ["Y", 0.4071, 0.1707, 0.7931], ["O", 0.0574, 0.6788, 0.7158], ["Y", 0.7386, 0.0034, 0.9256], ["O", 0.776, 0.6248, 0.7175], ["Y", 0.301, 0.7621, 0.802], ["Y", 0.5165, 0.7719, 0.8628], ["O", 0.836, 0.1491, 0.6425], ["O", 0.0884, 0.317, 0.7642], ["O", 0.5237, 0.785, 0.8122], ["O", 0.6735, 0.8371, 0.9633], ["Y", 0.7373, 0.1537, 0.7379], ["Y", 0.9345, 0.3158, 0.6753], ["Y", 0.8268, 0.4897, 0.9316], ["Y", 0.4767, 0.1566, 0.9293], ["O", 0.9442, 0.8465, 0.7563], ["O", 0.3405, 0.9361, 0.6961], ["Al", 0.3398, 0.3279, 0.9499], ["Y", 0.5354, 0.2012, 0.6734], ["O", 0.1521, 0.4785, 0.6987], ["O", 0.0341, 0.8675, 0.855], ["O", 0.5644, 0.588, 0.7575], ["O", 0.1864, 0.1151, 0.7804], ["O", 0.8948, 0.1313, 0.7055], ["O", 0.3758, 0.3007, 0.9146], ["Y", 0.0293, 0.3419, 0.9366], ["O", 0.6523, 0.3235, 0.9623], ["O", 0.3369, 0.1747, 0.9661], ["O", 0.6674, 0.5044, 0.9033], ["O", 0.5138, 0.017, 0.6432], ["O", 0.9786, 0.9031, 0.7003], ["O", 0.2056, 0.1851, 0.7033], ["Y", 0.1798, 0.0037, 0.6742], ["O", 0.9979, 0.5022, 0.6434], ["Y", 0.8514, 0.9654, 0.6701], ["O", 0.3235, 0.6488, 0.965], ["Y", 0.1515, 0.6679, 0.6737], ["O", 0.2937, 0.7574, 0.859], ["O", 0.4887, 0.4894, 0.9647], ["Y", 0.0238, 0.8839, 0.802], ["O", 0.1916, 0.4612, 0.8996], ["O", 0.4825, 0.1818, 0.8615], ["O", 0.73, 0.2722, 0.6989], ["O", 0.3414, 0.1772, 0.6441], ["Y", 0.0644, 0.5441, 0.8715], ["Y", 0.7325, 0.0063, 0.8086], ["O", 0.082, 0.5853, 0.7965], ["Y", 0.4364, 0.3572, 0.8683], ["O", 0.3048, 0.7715, 0.7544], ["Y", 0.8352, 0.4434, 0.8028], ["O", 0.0247, 0.009, 0.6409], ["O", 0.3353, 0.681, 0.6449], ["O", 0.7194, 0.9879, 0.86], ["O", 0.5146, 0.3772, 0.697], ["O", 0.8308, 0.6708, 0.9611], ["O", 0.8149, 0.6641, 0.8145], ["Y", 0.0413, 0.8661, 0.9313], ["O", 0.6106, 0.3846, 0.7874], ["Y", 0.1419, 0.2679, 0.8084], ["Y", 0.6774, 0.5775, 0.6716], ["O", 0.8454, 0.3968, 0.7541], ["O", 0.0076, 0.9984, 0.9632], ["O", 0.1894, 0.329, 0.9656]]}, "structure_after_r2scan": {"lattice_angstrom": [[9.228, 5.328, 0.0], [-9.228, 5.328, 0.0], [0.0, 0.0, 45.225]], "sites_fractional": [["Si", 0.9979, 0.5017, 0.6065], ["Si", 0.1664, 0.8357, 0.6059], ["Si", 0.006, 0.0038, 0.6046], ["Si", 0.1625, 0.3343, 0.6073], ["Si", 0.3327, 0.6702, 0.6072], ["Si", 0.3354, 0.1719, 0.6068], ["Si", 0.4957, 0.5025, 0.6067], ["Si", 0.6662, 0.8369, 0.604], ["Si", 0.5025, 0.0061, 0.6064], ["Si", 0.6694, 0.3428, 0.6061], ["Si", 0.8371, 0.6747, 0.6059], ["Si", 0.8329, 0.1647, 0.6061], ["C", 0.1663, 0.6681, 0.5929], ["C", 0.3343, 0.0038, 0.5929], ["C", 0.17, 0.1724, 0.5923], ["C", 0.3301, 0.5025, 0.5932], ["C", 0.4981, 0.8366, 0.5922], ["C", 0.5001, 0.3376, 0.5925], ["C", 0.6652, 0.6679, 0.5923], ["C", 0.8363, 0.0017, 0.5914], ["C", 0.6688, 0.1722, 0.5929], ["C", 0.8354, 0.506, 0.5922], ["C", 0.0028, 0.8371, 0.5912], ["C", 0.9977, 0.3345, 0.5927], ["Si", 0.1666, 0.6666, 0.5507], ["Si", 0.3334, 0.0007, 0.5507], ["Si", 0.1677, 0.168, 0.5505], ["Si", 0.3325, 0.5003, 0.5509], ["Si", 0.4988, 0.8335, 0.5504], ["Si", 0.4997, 0.3339, 0.5507], ["Si", 0.6661, 0.6662, 0.5505], ["Si", 0.8342, 0.0003, 0.55], ["Si", 0.6671, 0.1678, 0.5507], ["Si", 0.8337, 0.5009, 0.5505], ["Si", 0.0005, 0.8337, 0.55], ["Si", 0.9995, 0.3334, 0.5507], ["C", 0.1667, 0.5, 0.5365], ["C", 0.3333, 0.8333, 0.5365], ["C", 0.1667, 1.0, 0.5365], ["C", 0.3333, 0.3333, 0.5365], ["C", 0.5, 0.6667, 0.5365], ["C", 0.5, 0.1667, 0.5365], ["C", 0.6667, 0.5, 0.5365], ["C", 0.8333, 0.8333, 0.5365], ["C", 0.6667, 1.0, 0.5365], ["C", 0.8333, 0.3333, 0.5365], ["C", 0.0, 0.6667, 0.5365], ["C", 0.0, 0.1667, 0.5365], ["Si", 0.1667, 0.5, 0.4946], ["Si", 0.3333, 0.8333, 0.4946], ["Si", 0.1667, 1.0, 0.4946], ["Si", 0.3333, 0.3333, 0.4946], ["Si", 0.5, 0.6667, 0.4946], ["Si", 0.5, 0.1667, 0.4946], ["Si", 0.6667, 0.5, 0.4946], ["Si", 0.8333, 0.8333, 0.4946], ["Si", 0.6667, 1.0, 0.4946], ["Si", 0.8333, 0.3333, 0.4946], ["Si", 0.0, 0.6667, 0.4946], ["Si", 0.0, 0.1667, 0.4946], ["C", 0.1667, 0.6667, 0.4807], ["C", 0.3333, 0.0, 0.4807], ["C", 0.1667, 0.1667, 0.4807], ["C", 0.3333, 0.5, 0.4807], ["C", 0.5, 0.8333, 0.4807], ["C", 0.5, 0.3333, 0.4807], ["C", 0.6667, 0.6667, 0.4807], ["C", 0.8333, 0.0, 0.4807], ["C", 0.6667, 0.1667, 0.4807], ["C", 0.8333, 0.5, 0.4807], ["C", 0.0, 0.8333, 0.4807], ["C", 0.0, 0.3333, 0.4807], ["Si", 0.1667, 0.6667, 0.4389], ["Si", 0.3333, 0.0, 0.4389], ["Si", 0.1667, 0.1667, 0.4389], ["Si", 0.3333, 0.5, 0.4389], ["Si", 0.5, 0.8333, 0.4389], ["Si", 0.5, 0.3333, 0.4389], ["Si", 0.6667, 0.6667, 0.4389], ["Si", 0.8333, 0.0, 0.4389], ["Si", 0.6667, 0.1667, 0.4389], ["Si", 0.8333, 0.5, 0.4389], ["Si", 0.0, 0.8333, 0.4389], ["Si", 0.0, 0.3333, 0.4389], ["C", 1.0, 0.5, 0.4251], ["C", 0.1667, 0.8333, 0.4251], ["C", 0.0, 0.0, 0.4251], ["C", 0.1667, 0.3333, 0.4251], ["C", 0.3333, 0.6667, 0.4251], ["C", 0.3333, 0.1667, 0.4251], ["C", 0.5, 0.5, 0.4251], ["C", 0.6667, 0.8333, 0.4251], ["C", 0.5, 1.0, 0.4251], ["C", 0.6667, 0.3333, 0.4251], ["C", 0.8333, 0.6667, 0.4251], ["C", 0.8333, 0.1667, 0.4251], ["Si", 1.0, 0.5, 0.3833], ["Si", 0.1667, 0.8333, 0.3833], ["Si", 0.0, 0.0, 0.3833], ["Si", 0.1667, 0.3333, 0.3833], ["Si", 0.3333, 0.6667, 0.3833], ["Si", 0.3333, 0.1667, 0.3833], ["Si", 0.5, 0.5, 0.3833], ["Si", 0.6667, 0.8333, 0.3833], ["Si", 0.5, 1.0, 0.3833], ["Si", 0.6667, 0.3333, 0.3833], ["Si", 0.8333, 0.6667, 0.3833], ["Si", 0.8333, 0.1667, 0.3833], ["C", 0.1667, 0.6667, 0.3693], ["C", 0.3333, 0.0, 0.3693], ["C", 0.1667, 0.1667, 0.3693], ["C", 0.3333, 0.5, 0.3693], ["C", 0.5, 0.8333, 0.3693], ["C", 0.5, 0.3333, 0.3693], ["C", 0.6667, 0.6667, 0.3693], ["C", 0.8333, 0.0, 0.3693], ["C", 0.6667, 0.1667, 0.3693], ["C", 0.8333, 0.5, 0.3693], ["C", 0.0, 0.8333, 0.3693], ["C", 0.0, 0.3333, 0.3693], ["H", 0.1667, 0.6667, 0.3457], ["H", 0.3333, 0.0, 0.3457], ["H", 0.1667, 0.1667, 0.3457], ["H", 0.3333, 0.5, 0.3457], ["H", 0.5, 0.8333, 0.3457], ["H", 0.5, 0.3333, 0.3457], ["H", 0.6667, 0.6667, 0.3457], ["H", 0.8333, 0.0, 0.3457], ["H", 0.6667, 0.1667, 0.3457], ["H", 0.8333, 0.5, 0.3457], ["H", 0.0, 0.8333, 0.3457], ["H", 0.0, 0.3333, 0.3457], ["Si", 0.9998, 0.4983, 0.9998], ["Si", 0.1656, 0.8271, 0.9999], ["Si", 0.0004, 0.9977, 0.9987], ["Si", 0.1702, 0.3297, 0.0022], ["Si", 0.331, 0.66, 0.0004], ["Si", 0.3322, 0.1621, 0.0022], ["Si", 0.4995, 0.4974, 0.0016], ["Si", 0.6676, 0.833, 0.9993], ["Si", 0.4975, 0.9947, 0.9989], ["Si", 0.6631, 0.3283, 0.9987], ["Si", 0.8333, 0.6662, 0.9983], ["Si", 0.833, 0.1625, 0.9989], ["C", 0.1655, 0.6624, 0.0143], ["C", 0.3325, 0.9954, 0.0138], ["C", 0.1655, 0.1621, 0.0148], ["C", 0.3341, 0.4971, 0.0151], ["C", 0.4993, 0.8302, 0.0132], ["C", 0.5002, 0.3309, 0.0145], ["C", 0.6672, 0.6654, 0.013], ["C", 0.8339, 0.9983, 0.0134], ["C", 0.6656, 0.163, 0.0125], ["C", 0.8312, 0.4975, 0.0124], ["C", 0.9994, 0.8303, 0.013], ["C", 0.0007, 0.3306, 0.013], ["Si", 0.1662, 0.6659, 0.0557], ["Si", 0.3332, 0.9988, 0.0556], ["Si", 0.1659, 0.1653, 0.0561], ["Si", 0.3335, 0.4997, 0.0563], ["Si", 0.5, 0.8331, 0.0553], ["Si", 0.5005, 0.3331, 0.0559], ["Si", 0.6671, 0.6666, 0.0554], ["Si", 0.8334, 0.9997, 0.0552], ["Si", 0.6663, 0.1657, 0.055], ["Si", 0.8327, 0.4998, 0.055], ["Si", 0.9996, 0.8325, 0.0551], ["Si", 1.0, 0.3327, 0.0554], ["C", 0.1667, 0.5, 0.0695], ["C", 0.3333, 0.8333, 0.0695], ["C", 0.1667, 1.0, 0.0695], ["C", 0.3333, 0.3333, 0.0695], ["C", 0.5, 0.6667, 0.0695], ["C", 0.5, 0.1667, 0.0695], ["C", 0.6667, 0.5, 0.0695], ["C", 0.8333, 0.8333, 0.0695], ["C", 0.6667, 1.0, 0.0695], ["C", 0.8333, 0.3333, 0.0695], ["C", 0.0, 0.6667, 0.0695], ["C", 0.0, 0.1667, 0.0695], ["Si", 0.1667, 0.5, 0.1113], ["Si", 0.3333, 0.8333, 0.1113], ["Si", 0.1667, 1.0, 0.1113], ["Si", 0.3333, 0.3333, 0.1113], ["Si", 0.5, 0.6667, 0.1113], ["Si", 0.5, 0.1667, 0.1113], ["Si", 0.6667, 0.5, 0.1113], ["Si", 0.8333, 0.8333, 0.1113], ["Si", 0.6667, 1.0, 0.1113], ["Si", 0.8333, 0.3333, 0.1113], ["Si", 0.0, 0.6667, 0.1113], ["Si", 0.0, 0.1667, 0.1113], ["C", 0.1667, 0.6667, 0.1253], ["C", 0.3333, 0.0, 0.1253], ["C", 0.1667, 0.1667, 0.1253], ["C", 0.3333, 0.5, 0.1253], ["C", 0.5, 0.8333, 0.1253], ["C", 0.5, 0.3333, 0.1253], ["C", 0.6667, 0.6667, 0.1253], ["C", 0.8333, 0.0, 0.1253], ["C", 0.6667, 0.1667, 0.1253], ["C", 0.8333, 0.5, 0.1253], ["C", 0.0, 0.8333, 0.1253], ["C", 0.0, 0.3333, 0.1253], ["Si", 0.1667, 0.6667, 0.167], ["Si", 0.3333, 0.0, 0.167], ["Si", 0.1667, 0.1667, 0.167], ["Si", 0.3333, 0.5, 0.167], ["Si", 0.5, 0.8333, 0.167], ["Si", 0.5, 0.3333, 0.167], ["Si", 0.6667, 0.6667, 0.167], ["Si", 0.8333, 0.0, 0.167], ["Si", 0.6667, 0.1667, 0.167], ["Si", 0.8333, 0.5, 0.167], ["Si", 0.0, 0.8333, 0.167], ["Si", 0.0, 0.3333, 0.167], ["C", 1.0, 0.5, 0.1808], ["C", 0.1667, 0.8333, 0.1808], ["C", 0.0, 0.0, 0.1808], ["C", 0.1667, 0.3333, 0.1808], ["C", 0.3333, 0.6667, 0.1808], ["C", 0.3333, 0.1667, 0.1808], ["C", 0.5, 0.5, 0.1808], ["C", 0.6667, 0.8333, 0.1808], ["C", 0.5, 1.0, 0.1808], ["C", 0.6667, 0.3333, 0.1808], ["C", 0.8333, 0.6667, 0.1808], ["C", 0.8333, 0.1667, 0.1808], ["Si", 1.0, 0.5, 0.2227], ["Si", 0.1667, 0.8333, 0.2227], ["Si", 0.0, 0.0, 0.2227], ["Si", 0.1667, 0.3333, 0.2227], ["Si", 0.3333, 0.6667, 0.2227], ["Si", 0.3333, 0.1667, 0.2227], ["Si", 0.5, 0.5, 0.2227], ["Si", 0.6667, 0.8333, 0.2227], ["Si", 0.5, 1.0, 0.2227], ["Si", 0.6667, 0.3333, 0.2227], ["Si", 0.8333, 0.6667, 0.2227], ["Si", 0.8333, 0.1667, 0.2227], ["C", 0.1667, 0.6667, 0.2366], ["C", 0.3333, 0.0, 0.2366], ["C", 0.1667, 0.1667, 0.2366], ["C", 0.3333, 0.5, 0.2366], ["C", 0.5, 0.8333, 0.2366], ["C", 0.5, 0.3333, 0.2366], ["C", 0.6667, 0.6667, 0.2366], ["C", 0.8333, 0.0, 0.2366], ["C", 0.6667, 0.1667, 0.2366], ["C", 0.8333, 0.5, 0.2366], ["C", 0.0, 0.8333, 0.2366], ["C", 0.0, 0.3333, 0.2366], ["H", 0.1667, 0.6667, 0.2603], ["H", 0.3333, 0.0, 0.2603], ["H", 0.1667, 0.1667, 0.2603], ["H", 0.3333, 0.5, 0.2603], ["H", 0.5, 0.8333, 0.2603], ["H", 0.5, 0.3333, 0.2603], ["H", 0.6667, 0.6667, 0.2603], ["H", 0.8333, 0.0, 0.2603], ["H", 0.6667, 0.1667, 0.2603], ["H", 0.8333, 0.5, 0.2603], ["H", 0.0, 0.8333, 0.2603], ["H", 0.0, 0.3333, 0.2603], ["Y", 0.27, 0.9559, 0.8629], ["Y", 0.6415, 0.4209, 0.7385], ["O", 0.8435, 0.4644, 0.8517], ["O", 0.1643, 0.8335, 0.6422], ["O", 0.1848, 0.1943, 0.8632], ["Y", 0.3026, 0.3829, 0.6787], ["O", 0.6201, 0.099, 0.9068], ["O", 0.1671, 0.8171, 0.9638], ["O", 0.9947, 0.6675, 0.9024], ["Y", 0.5087, 0.8464, 0.6716], ["O", 0.3745, 0.3561, 0.8179], ["O", 0.8922, 0.3682, 0.9031], ["O", 0.5651, 0.9254, 0.7197], ["Y", 0.3406, 0.799, 0.934], ["Y", 0.0472, 0.1084, 0.7395], ["O", 0.6638, 0.848, 0.6397], ["O", 0.5722, 0.598, 0.8563], ["O", 0.9472, 0.0302, 0.8181], ["O", 0.7897, 0.0028, 0.7623], ["O", 0.6471, 0.7586, 0.6905], ["O", 0.8275, 0.8335, 0.9036], ["O", 0.4832, 0.5018, 0.6431], ["O", 0.6712, 0.3602, 0.6422], ["Y", 0.6879, 0.7883, 0.7373], ["O", 0.2717, 0.9437, 0.8125], ["O", 0.8399, 0.1636, 0.9624], ["O", 0.9944, 0.4917, 0.9635], ["O", 0.8447, 0.6908, 0.6416], ["Y", 0.8152, 0.6474, 0.8664], ["Y", 0.9395, 0.001, 0.8668], ["Y", 0.5738, 0.5638, 0.8042], ["Y", 0.6297, 0.6583, 0.9309], ["O", 0.4865, 0.9874, 0.9621], ["Y", 0.7232, 0.221, 0.8659], ["O", 0.4888, 0.0983, 0.7521], ["Y", 0.0895, 0.5214, 0.7469], ["O", 0.7269, 0.1991, 0.8154], ["O", 0.15, 0.3298, 0.6435], ["Al", 0.4057, 0.9261, 0.7323], ["O", 0.276, 0.9571, 0.9115], ["Al", 0.1123, 0.296, 0.8787], ["O", 0.5241, 0.7798, 0.9114], ["Al", 0.9522, 0.7567, 0.7237], ["O", 0.9722, 0.1597, 0.9023], ["O", 0.0468, 0.3417, 0.8471], ["Y", 0.4061, 0.1687, 0.7932], ["O", 0.0532, 0.6743, 0.7157], ["Y", 0.7369, 0.0005, 0.9262], ["O", 0.7732, 0.6231, 0.7174], ["Y", 0.3, 0.7594, 0.802], ["Y", 0.5142, 0.7679, 0.8629], ["O", 0.8343, 0.148, 0.6425], ["O", 0.0856, 0.3136, 0.7642], ["O", 0.5221, 0.7814, 0.8121], ["O", 0.6727, 0.8348, 0.9631], ["Y", 0.7363, 0.1521, 0.7377], ["Y", 0.9347, 0.3146, 0.675], ["Y", 0.8266, 0.4878, 0.9322], ["Y", 0.4776, 0.1561, 0.9297], ["O", 0.9438, 0.8442, 0.7562], ["O", 0.3364, 0.931, 0.6959], ["Al", 0.3393, 0.3263, 0.9499], ["Y", 0.5347, 0.1996, 0.6729], ["O", 0.1519, 0.4785, 0.6984], ["O", 0.0332, 0.8641, 0.8546], ["O", 0.5629, 0.5849, 0.7574], ["O", 0.1848, 0.1123, 0.7804], ["O", 0.893, 0.1292, 0.7055], ["O", 0.3746, 0.2998, 0.9145], ["Y", 0.0286, 0.3392, 0.9369], ["O", 0.6524, 0.3221, 0.9622], ["O", 0.3365, 0.1732, 0.9659], ["O", 0.6673, 0.5011, 0.9032], ["O", 0.5114, 0.0153, 0.6429], ["O", 0.9768, 0.9, 0.7], ["O", 0.2015, 0.1836, 0.7027], ["Y", 0.1778, 0.0024, 0.6737], ["O", 0.9968, 0.5004, 0.6433], ["Y", 0.8492, 0.9625, 0.6699], ["O", 0.3235, 0.6476, 0.9648], ["Y", 0.1493, 0.6675, 0.6733], ["O", 0.292, 0.7544, 0.8581], ["O", 0.4886, 0.487, 0.9645], ["Y", 0.0234, 0.8799, 0.802], ["O", 0.1907, 0.4573, 0.8992], ["O", 0.4817, 0.18, 0.8604], ["O", 0.729, 0.2711, 0.6988], ["O", 0.3403, 0.175, 0.6438], ["Y", 0.0628, 0.5406, 0.8719], ["Y", 0.7307, 0.0021, 0.8084], ["O", 0.0802, 0.5846, 0.7959], ["Y", 0.4345, 0.3536, 0.8682], ["O", 0.3043, 0.769, 0.7542], ["Y", 0.8332, 0.4395, 0.8026], ["O", 0.0225, 0.0074, 0.6408], ["O", 0.3328, 0.6796, 0.6446], ["O", 0.7177, 0.9833, 0.8594], ["O", 0.5124, 0.3742, 0.6969], ["O", 0.8309, 0.6697, 0.9609], ["O", 0.8128, 0.6625, 0.8146], ["Y", 0.0408, 0.8636, 0.9321], ["O", 0.6094, 0.3825, 0.7873], ["Y", 0.1386, 0.263, 0.8083], ["Y", 0.6754, 0.5752, 0.6714], ["O", 0.8439, 0.3949, 0.7538], ["O", 0.0062, 0.9976, 0.9629], ["O", 0.1894, 0.328, 0.9654]]}, "definitions": "The barrier for holes is the channel's valence edge less the insulator's, and that for electrons is the insulator's conduction edge less the channel's. By our own rule, the glass's valence edge passes over one filled level for every 20 anions, which in oxides usually puts it 0.2 to 0.7 eV under the highest, and with nitrogen can put it further. Its conduction edge passes over up to as many empty levels that are spread over fewer than ten atoms.", "run_times": ["r²SCAN and HSE06 on the channel's crystal (8 atoms): 8 s on 16 vCPUs (Intel Xeon).", "melt, quench and vibrations of the glass with PET-MAD, 6 runs (100 atoms): 1,407 to 1,757 s each on 4 vCPUs (AMD EPYC).", "r²SCAN relaxation of the glass in the DFT code, 6 runs (100 atoms): 154 to 314 s each on 16 vCPUs (AMD EPYC).", "levels of the glass in the DFT code, once with HSE06 and twice with dielectric-dependent PBE0, 6 runs (100 atoms): 286 to 358 s each on 16 vCPUs (AMD EPYC, Intel Xeon).", "melt and quench of the insulator on the channel with PET-MAD, 10 runs (275 atoms): 812 to 1,615 s each on 16 vCPUs (AMD EPYC, Intel Xeon).", "r²SCAN relaxation of the stack in the DFT code, 10 runs (371 atoms): 208 to 625 s each on 16 vCPUs (AMD EPYC, Intel Xeon)."]}